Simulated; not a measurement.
{"step": "Ga–H + HF → Ga–F + H₂", "site": "a dangling bond on Ga, backed by two As and one O", "place": "0.5 Å into the In₀.₅Ga₀.₅As from interface 2, the lower cation-terminated (001) face of In₀.₅Ga₀.₅As under Al₂O₃", "stack": "Al₂O₃ on cation-terminated In₀.₅Ga₀.₅As(001)", "series": ["a molecule that takes the H off one passivated site (at H122, a dangling bond on Ga, backed by two As and one O) in a stack of Al₂O₃ on cation-terminated In₀.₅Ga₀.₅As(001), by the molecule", "the step X–H + HF → X–F + H₂ (X is the site's own atom), at the dangling bonds in a stack of Al₂O₃ on cation-terminated In₀.₅Ga₀.₅As(001)"], "model": "The clean cell has 262 atoms and is 11.8 × 11.7 Å in the plane. It repeats 19 Å of In₀.₅Ga₀.₅As and 13 Å of amorphous Al₂O₃, with no vacuum. The cell is a periodic stack of 19 Å of In₀.₅Ga₀.₅As(001), at its own r²SCAN lattice in the plane, and 13 Å of amorphous Al₂O₃, of about 3.2 g/cm³. The alloy is ordered, with In and Ga in alternate planes that are normal to the interface. The channel's two faces have 19 In–O, 14 Ga–O and 2 Ga–H bonds. The film has just enough oxygen to close every shell. The learned potentials NEP89 and PET-MAD melted the film and cooled it over about 140 ps, with restraints that kept the faces' chosen bonds, the layers and a small dipole, and kept it from crystallising. It was chosen from several such quenches for a clean gap and a weak field in the channel, in r²SCAN. r²SCAN made and undid 12 defects in it, to let it settle, and relaxed its atoms and its period. A real interface has many local structures, and this is only one model. The disorder of so small a cell leaves a built-in field of about 0.5 V/nm in the film, in HSE06, which shifts its levels with depth.", "method": "Plane-wave PAW DFT in our DFT code, with waves that fade out about a cutoff of 510 eV and end at 561, the one k-point (¼, ¼, ¼) and 0.01 eV of Gaussian smearing. A model of springs sketched routes for this step, with its possible partners and the sides from which they meet. A learned potential followed those, and proposed 2 routes. The meta-GGA r²SCAN took a single point at each one's top, and relaxed the ends of the lowest 1, with all atoms free in a fixed lattice. It ran a climbing-image nudged elastic band of five inner images on 1 of them. The screened hybrid HSE06 then relaxed that route's ends and band again. The values in the double range-separated hybrid HISS are single points on HSE06's structures. The values in r²SCAN+rVV10 and the GGA RPBE are single points on r²SCAN's structures. The periodic images of each stage's fitted dipole are removed by this study's own model of layered dielectrics. Every functional's start, top and end were solved with a search for lower electronic states. This is one step at one site of one model, and another mechanism can be lower. The energies have no vibrations, tunnelling or temperature.", "known_errors": "Against 10 measured activation energies of H₂'s reaction with dangling bonds and of the H's loss, with zero-point terms, HSE06 was 0.35 eV off on average (16% of their size). That missed our marks, but beat predicting no change between like cases. The others' mean misses were: HISS 0.36 eV (17%), r²SCAN 0.39 eV (18%). At the Si and Ge of a channel, its barriers counted from H₂ in the gas were on average 0.33 eV too low (21%), and its energies to free an H atom 0.48 eV too high (18%). Some of the measured barriers count from H₂ dissolved in the oxide, which could move that first error by 0.1 eV (6%) either way. Those are all in Si, SiGe, SiC or SiO₂, and no other material's, passivant's or step's energy was checked. In 162 cases drawn at random, a wider search from another seed found a top over 0.1 eV lower in r²SCAN for 11, by up to 1.05 eV (65% of its barrier). In 124 cases, VASP's r²SCAN barrier on the same structures differed by 0.01 eV on average (0.9%). A site alone was relaxed once from the clean stack's structure, with no search for lower forms. ", "notes": ["The two paths differ in whether In5–F264 changes, so some of the functionals' spread may come from that."], "conventions": "The reaction energy is the end's less the start's. Each is this route's own local minimum, with the reactants or the products side by side, and their lowest form can lie well under it. Atoms keep their numbers in the clean stack, but for added ones and the site's own H, which follow those, and z runs across the layers. Each near atom is given in one periodic image, so a bond may cross the cell's edge. An IAO charge is an atom's charge in our DFT code's intrinsic atomic orbitals.", "bonds_in_HSE06": {"broken": ["Ga2–H263", "F264–H265"], "formed": ["Ga2–F264", "Al258–F264", "H263–H265"]}, "barrier_eV": {"HSE06": 0.17, "HISS": 0.18, "r²SCAN": 0.12, "r²SCAN+rVV10": 0.13, "RPBE": 0.09}, "reverse_barrier_eV": {"HSE06": 0.8, "HISS": 0.87, "r²SCAN": 0.8, "r²SCAN+rVV10": 0.81, "RPBE": 0.71}, "reaction_energy_eV": {"HSE06": -0.62, "HISS": -0.69, "r²SCAN": -0.68, "r²SCAN+rVV10": -0.68, "RPBE": -0.61}, "eV over the neutral passivated site alone and HF in the gas": {"start": {"HSE06": -0.15, "HISS": -0.17, "r²SCAN": -0.42, "r²SCAN+rVV10": -0.59, "RPBE": 0.14}, "top": {"HSE06": 0.02, "HISS": 0.01, "r²SCAN": -0.3, "r²SCAN+rVV10": -0.46, "RPBE": 0.24}, "end": {"HSE06": -0.78, "HISS": -0.86, "r²SCAN": -1.1, "r²SCAN+rVV10": -1.27, "RPBE": -0.47}}, "eV over the neutral passivated site alone and H₂ in the gas": {"start": {"HSE06": 0.82, "HISS": 0.84, "r²SCAN": 0.8, "r²SCAN+rVV10": 0.7, "RPBE": 1.06}, "top": {"HSE06": 0.99, "HISS": 1.02, "r²SCAN": 0.92, "r²SCAN+rVV10": 0.82, "RPBE": 1.15}, "end": {"HSE06": 0.19, "HISS": 0.15, "r²SCAN": 0.12, "r²SCAN+rVV10": 0.01, "RPBE": 0.44}}, "reaction_energy_between_the_separated_parts_eV": {"HSE06": -0.97, "HISS": -1.02, "r²SCAN": -1.22, "r²SCAN+rVV10": -1.29, "RPBE": -0.91}, "agreement_of_the_functionals": {"spread_of_the_barrier": "0.09 eV, or 53% of HSE06's barrier", "all_give_the_reaction_energy_one_sign": true}, "paths": {"HSE06": {"distance_along_it_angstrom": [0.0, 1.07, 2.3, 3.72, 4.96, 6.16, 7.42], "uncorrected_energy_eV": [0.0, 0.17, 0.05, -0.27, -0.52, -0.56, -0.62], "lengths_angstrom": {"Ga2–H263": [1.6, 1.77, 2.13, 2.48, 2.66, 2.71, 3.21], "Ga2–F264": [3.25, 2.94, 2.47, 1.89, 1.85, 1.86, 1.87], "Al258–F264": [3.86, 3.7, 3.49, 2.98, 2.28, 2.1, 2.1], "H263–H265": [1.24, 0.88, 0.76, 0.75, 0.75, 0.75, 0.75], "F264–H265": [0.98, 1.29, 1.91, 2.48, 2.79, 3.31, 3.98]}}, "r²SCAN": {"distance_along_it_angstrom": [0.0, 0.96, 2.3, 3.41, 4.91, 6.11, 7.39], "uncorrected_energy_eV": [0.0, 0.12, -0.02, -0.28, -0.58, -0.63, -0.68], "lengths_angstrom": {"Ga2–H263": [1.61, 1.76, 2.15, 2.41, 2.64, 2.73, 3.21], "Ga2–F264": [3.26, 2.99, 2.45, 1.95, 1.86, 1.87, 1.88], "In5–F264": [2.4, 2.15, 2.14, 2.46, 3.33, 3.54, 3.51], "Al258–F264": [3.86, 3.72, 3.48, 3.07, 2.3, 2.09, 2.08], "H263–H265": [1.2, 0.88, 0.76, 0.75, 0.75, 0.74, 0.74], "F264–H265": [1.0, 1.3, 1.95, 2.37, 2.82, 3.28, 4.01]}}}, "hydrogen's_vibrations_in_r²SCAN": {"moving_atoms_with_all_others_held": ["H263", "H265"], "harmonic_modes_per_cm": {"start": [468, 738, 956, 1148, 1679, 2482], "top": [201, 507, 982, 1075, 1440, 2466], "end": [210, 237, 329, 398, 468, 4366]}, "note": "The top's unstable mode needs atoms that are held here, so it isn't among these, and the top's zero-point term keeps a mode too many.", "zero_point_energy_to_add_eV": {"barrier": {"H": -0.05, "D": -0.035}, "reverse_barrier": {"H": 0.041, "D": 0.029}, "reaction_energy": {"H": -0.091, "D": -0.064}}}, "rates": {"about": "Estimates as (kT/h) exp(−barrier/kT), with any zero-point term above, and with no entropy or tunnelling. They are for atoms that already lie as at that end, so the supply of a reactant isn't in them. A barrier under 0.15 eV has none, nor has a path with no top between its ends, or an end that is held or that lies over a dip. The isotope ratio is from the harmonic partition functions of the modes above. An error of 0.1 eV is a factor of 18 at 125 °C, and of 6 at 400 °C.", "reverse at 125 °C": {"log10_per_second": {"HSE06": 2.3, "HISS": 1.4, "r²SCAN": 2.3, "r²SCAN+rVV10": 2.1, "RPBE": 3.4}, "spread_in_decades": 2.0, "rate_over_that_with_D_for_every_moving_H": 1.2}, "reverse at 400 °C": {"log10_per_second": {"HSE06": 6.9, "HISS": 6.3, "r²SCAN": 6.9, "r²SCAN+rVV10": 6.8, "RPBE": 7.5}, "spread_in_decades": 1.2, "rate_over_that_with_D_for_every_moving_H": 1.3}}, "electrons_in_HSE06": {"gap of In₀.₅Ga₀.₅As, eV": 0.52, "start": {"iao_charges": {"H263": -0.19, "F264": -0.45, "H265": 0.42, "Ga2": 0.51}}, "top": {"iao_charges": {"H263": -0.09, "F264": -0.56, "H265": 0.25, "Ga2": 0.57}}, "end": {"iao_charges": {"H263": 0.04, "F264": -0.5, "H265": -0.02, "Ga2": 0.75}}}, "ends_in_HSE06": {"start": [{"atom": "H263", "bonds_angstrom": {"Ga2": 1.603}}, {"atom": "F264", "bonds_angstrom": {"H265": 0.979}}, {"atom": "H265", "bonds_angstrom": {"F264": 0.979}}, {"atom": "Ga2", "bonds_angstrom": {"H263": 1.603, "O118": 1.851, "As9": 2.47, "As10": 2.566}, "bond_angles_degrees": [97.1, 99.7, 109.1, 110.3, 114.3, 127.0]}], "end": [{"atom": "H263", "bonds_angstrom": {"H265": 0.746}}, {"atom": "F264", "bonds_angstrom": {"Ga2": 1.867, "Al258": 2.095}, "bond_angles_degrees": [120.7]}, {"atom": "H265", "bonds_angstrom": {"H263": 0.746}}, {"atom": "Ga2", "bonds_angstrom": {"O118": 1.835, "F264": 1.867, "As9": 2.444, "As10": 2.545}, "bond_angles_degrees": [99.1, 100.9, 103.1, 113.4, 115.7, 123.3]}]}, "near_atoms_in_HSE06_angstrom": {"start": {"H265": [0.6, -0.07, -0.11], "H263": [-0.57, 0.29, -0.34], "F264": [1.5, -0.29, 0.19], "Ga2": [-1.47, 0.83, 0.87], "O262": [0.43, -1.08, -2.41], "Al258": [-1.4, -1.23, -2.17], "O121": [-2.74, -1.04, -0.98], "As10": [0.37, 2.15, 2.07], "O249": [-1.36, 0.62, -2.72], "Al142": [0.39, 0.47, -3.19], "In5": [2.14, -2.5, 0.97], "O153": [1.8, 1.42, -2.44], "O118": [-3.06, 1.5, 0.18], "As9": [-2.37, -0.93, 2.34], "O236": [-0.75, -3.03, -1.77], "O125": [2.05, -2.94, -1.07], "Al197": [-3.85, 0.35, -0.88], "In7": [2.49, 3.03, 0.53], "In21": [1.93, 0.64, 3.6], "O117": [3.87, 1.56, -0.46], "Al135": [3.55, 1.02, -2.17], "Al206": [1.14, 3.13, -2.78], "As13": [3.68, -0.83, 2.25], "O127": [1.71, 3.9, -1.15], "O254": [-0.29, 4.36, -2.51], "O183": [-2.54, 3.26, -2.92], "Ga6": [5.04, 0.52, 0.63], "Ga4": [-1.11, -5.17, 1.36], "O124": [-0.28, -5.56, -0.34], "Al187": [0.73, 5.36, -1.48], "As11": [-2.48, 4.87, 2.33], "Al172": [-1.86, 4.9, -3.31]}, "top, those over 0.1 Å from the start": {"H265": [0.0, 0.0, 0.0], "H263": [-0.61, 0.48, -0.42], "F264": [0.93, -0.64, 0.63], "Ga2": [-1.53, 0.93, 1.03], "In5": [2.05, -2.45, 0.93]}, "end, those over 0.1 Å from the start": {"H265": [-1.3, 3.51, 0.07], "H263": [-1.3, 3.43, -0.67], "F264": [-0.46, -0.36, -0.25], "Ga2": [-1.5, 0.66, 0.92], "O262": [0.51, -1.08, -2.53], "Al258": [-1.29, -1.15, -2.0], "As10": [0.34, 2.04, 2.01], "O249": [-1.3, 0.68, -2.65], "In5": [2.05, -2.55, 0.94], "O118": [-3.02, 1.39, 0.2], "As9": [-2.46, -1.02, 2.42], "As13": [3.58, -0.83, 2.17]}}, "run_times": ["r²SCAN relaxation in our DFT code (262 atoms): 176 s on 16 vCPUs (AMD EPYC).", "r²SCAN single point with a search for lower states in our DFT code, 4 runs (262 to 264 atoms): 114 to 348 s each on 32 vCPUs (AMD EPYC, AMD EPYC 9755, Intel Xeon).", "sketches of the reaction's routes from a model of springs: 6 s on 2 vCPUs (AMD EPYC).", "searches for saddles and their ends with a learned potential, and not DFT (264 atoms): 86 s on one shared H100.", "r²SCAN single point in our DFT code, 2 runs (264 atoms): 105 to 128 s each on 16 vCPUs (Intel Xeon 6975P-C).", "r²SCAN relaxation of a reaction's end in our DFT code, 3 runs (262 to 264 atoms): 232 to 375 s each on 16 vCPUs (Intel Xeon, Intel Xeon 6975P-C).", "r²SCAN elastic band in our DFT code (264 atoms): 1,131 s on 32 vCPUs (AMD EPYC).", "r²SCAN single point with a search for lower states in our DFT code (262 atoms): 16 s on one H100.", "HSE06 relaxation in our DFT code (262 atoms): 330 s on 32 vCPUs (AMD EPYC).", "HSE06 single point with a search for lower states in our DFT code (262 atoms): 55 s on one H200.", "HSE06 relaxation of a reaction's end in our DFT code (264 atoms): 1,029 s on 32 vCPUs (AMD EPYC 9755).", "HSE06 relaxation of a reaction's end in our DFT code, 2 runs (262 to 264 atoms): 21 to 24 s each on one H100.", "HSE06 elastic band in our DFT code (264 atoms): 172 s on one H100.", "HSE06 single point with a search for lower states in our DFT code, 4 runs (262 to 264 atoms): 56 to 69 s each on one H100.", "HISS single point with a search for lower states in our DFT code, 3 runs (262 to 264 atoms): 70 to 74 s each on one H100.", "HISS single point with a search for lower states in our DFT code, 2 runs (264 atoms): 970 to 1,469 s each on 60 vCPUs (AMD EPYC).", "RPBE single point with a search for lower states in our DFT code, 4 runs (262 to 264 atoms): 92 to 231 s each on 32 vCPUs (AMD EPYC, AMD EPYC 9755, Intel Xeon).", "RPBE single point with a search for lower states in our DFT code (262 atoms): 14 s on one H100.", "r²SCAN+rVV10 single point with a search for lower states in our DFT code, 4 runs (262 to 264 atoms): 99 to 393 s each on 32 vCPUs (AMD EPYC, AMD EPYC 9755, Intel Xeon).", "r²SCAN+rVV10 single point with a search for lower states in our DFT code (262 atoms): 15 s on one H100.", "r²SCAN displacements of hydrogen in our DFT code, 3 runs (264 atoms): 485 to 627 s each on 16 vCPUs (AMD EPYC)."]}